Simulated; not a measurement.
{"formula": "Tl2Hg2PdCl8", "space_group": "C2/m", "property": "quasiparticle band gap", "method": {"name": "G₀W₀ from r²SCAN, without phonons or spin–orbit coupling, but for the values that name the coupling", "program": "dft", "known_error": "In our tests on nine simple compounds of Tl, Pb or Bi, G₀W₀ from r²SCAN was 0.3 eV too wide on average with spin–orbit coupling."}, "notes": ["For the gap with spin–orbit coupling, each band edge is moved as the coupling moves it in r²SCAN.", "Excitons absorb light below this gap: in our calculations on halides by 0.1 eV in a network with a narrow gap, as in PbI₂, and by 0.5 to 2.3 eV where the gap is wide or the complexes are separate, as in NaCl, LiF and Cs₂TiBr₆.", "The DFT code gives the quasiparticle levels, and our own scripts extrapolate them in plane waves and k-points and interpolate them onto a denser mesh of k-points.", "Coordinates of k are in the reciprocal axes of the conventional cell."], "caution": "Some of these results are doubtful; see the notes after them.", "structure": {"cell": {"a": 11.287, "b": 6.633, "c": 9.571, "beta": 108.74}, "sites": [["Tl", "4i", 0.3983, 0, 0.1663], ["Hg", "4i", 0.134, 0, 0.4029], ["Pd", "2a", 0, 0, 0], ["Cl", "4i", 0.0849, 0, 0.6959], ["Cl", "4i", 0.3517, 0, 0.5068], ["Cl", "8j", 0.138, 0.2431, 0.1305]], "relaxed_in": "r²SCAN+rVV10", "starting_structure": "a measured one from the Crystallography Open Database"}, "values": {"band_gap_eV": 3.66, "gap_type": "indirect, but nearly direct", "valence_top_at": "zone-boundary point k = (0.5, 0.5, 0)", "conduction_bottom_at": "near k = (0.03, 0.48, 0.48)", "least_direct_gap_eV": 3.68, "least_direct_gap_at": "zone-boundary point k = (0.5, 0.5, 0)", "numerical_error_eV": 0.06, "quasiparticle_weight_at_valence_top": 0.75, "quasiparticle_weight_at_conduction_bottom": 0.77, "gap_between_the_same_states_in_r²SCAN_eV": 1.88, "gap_between_the_same_states_with_bare_exchange_eV": 10.9, "band_gap_with_spin_orbit_eV": 3.6, "least_direct_gap_with_spin_orbit_eV": 3.62}, "ground_state": {"method": "r²SCAN+rVV10", "program": "dft", "energy_above_hull_meV_per_atom": 0, "band_gap_eV": 1.81, "band_gap_with_spin_orbit_eV": 1.77, "magnetic_order": "none"}, "notes_on_the_results": {"notes": ["G₀W₀ starts from r²SCAN without rVV10, whose gap on this structure is 1.83 eV.", "Other k-points, in another valley or along a flat band, lie so near an edge in energy that whether the gap is direct is too close to tell. Taken at face value, the valence band is about as high at the zone-boundary point k = (1, 0, −0.5) as at the zone-boundary point k = (0.5, 0.5, 0), and the conduction band is 0.02 eV higher at the zone-boundary point k = (0.5, 0.5, 0) than at a point near k = (0.03, 0.48, 0.48).", "In r²SCAN+rVV10 the valence-band top is at the zone-boundary point k = (1, 0, −0.5), where G₀W₀'s band is too near its own top to tell which is higher.", "On 24 k-points, with the screening and the empty bands cut off at 100 eV, G₀W₀'s gap is an unconverged 3.61 eV. Extrapolating the mesh, from 9 and 24 points, changes that by −0.01 eV. Extrapolating the basis, by runs with harder PAW files and cutoffs of up to 260 eV on a coarser mesh, and by a remainder that is fitted to higher cutoffs in small cells, changes it by +0.06 eV. An edge lies between the mesh's points, where the correction is interpolated. The numerical error is about ±0.06 eV, mostly from the basis."]}, "run_times": {"this_property": ["G₀W₀@r²SCAN quasiparticle energies with their ground state, 4 runs (13 atoms): from 26 s (3 k-points, 840 bands, 100 eV screening cutoff) to 1.7 min (3 k-points, 1,711 bands, 165 eV screening cutoff) on 4 vCPUs (Intel Xeon), summing to 3.8 min.", "G₀W₀@r²SCAN quasiparticle energies with their ground state, 2 runs (13 atoms): 31 s (24 k-points, 840 bands, 100 eV screening cutoff) and 92 s (3 k-points, 3,308 bands, 260 eV screening cutoff) on 16 vCPUs (Intel Xeon).", "r²SCAN+rVV10 single point with band energies, 2 runs (13 atoms, 30 k-points): 17 s (bands at 2 k-points) and 18 s (bands at 8 k-points) on 4 vCPUs (Intel Xeon).", "r²SCAN single point, 2 runs (13 atoms): 12 s (30 k-points) and 29 s (120 k-points) on 4 vCPUs (AMD EPYC).", "r²SCAN single point with band energies, 2 runs (13 atoms, 30 k-points): 9 s (bands at 78 k-points) and 12 s (bands at 49 k-points) on 16 vCPUs (AMD EPYC).", "r²SCAN+SOC single point with band energies (13 atoms, 30 k-points, with a search for the band edges over many further k-points): 24 s on 16 vCPUs (Intel Xeon).", "r²SCAN single point with band energies (13 atoms, 30 k-points, bands at 2 k-points): 12 s on 4 vCPUs (Intel Xeon).", "Together these used 66 vCPU-minutes."]}}